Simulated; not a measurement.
{"formula": "C15H22O", "space_group": "P2_1", "property": "band gap", "method": {"name": "HSE06, without phonons or spin–orbit coupling, but for the values that name the coupling", "program": "dft", "known_error": "In our tests on crystals of molecules or rare-gas atoms, HSE06's gap was 2 to 4.6 eV narrower than our G₀W₀'s and 3.8 narrower than one measured band gap, though 0.3 above one edge of absorption."}, "notes": ["HSE06's band edges were sought on its k-mesh, at points where the ground state's bands lie at or near their edges, and where its own levels pointed to a narrower gap. So a place that symmetry doesn't fix is usually taken from those bands, and is only rough.", "Coordinates of k are in the reciprocal axes of the conventional cell."], "values": {"band_gap_eV": 4.66, "gap_type": "direct", "valence_top_at": "near k = (0.37, 0, 0.35)", "conduction_bottom_at": "near k = (0.37, 0, 0.35)", "least_direct_gap_eV": 4.66, "band_gap_with_spin_orbit_eV": 4.66}, "structure": {"cell": {"a": 5.714, "b": 9.363, "c": 11.422, "beta": 96.78}, "sites": [["C", "2a", 0.0187, 0, 0.3812], ["C", "2a", 0.1409, 0.9029, 0.6212], ["C", "2a", 0.1616, 0.0031, 0.9291], ["C", "2a", 0.1787, 0.1246, 0.0088], ["C", "2a", 0.2123, 0.0533, 0.4426], ["C", "2a", 0.2322, 0.8712, 0.7499], ["C", "2a", 0.2508, 0.0026, 0.825], ["C", "2a", 0.286, 0.1521, 0.6471], ["C", "2a", 0.2882, 0.0177, 0.5704], ["C", "2a", 0.3195, 0.2682, 0.8463], ["C", "2a", 0.3393, 0.2431, 0.9794], ["C", "2a", 0.3743, 0.1305, 0.779], ["C", "2a", 0.3671, 0.1552, 0.3858], ["C", "2a", 0.3594, 0.5995, 0.2056], ["C", "2a", 0.4678, 0.3965, 0.8192], ["H", "2a", -0.0276, 0.0285, 0.2894], ["H", "2a", 0.0419, 0.4404, 0.3836], ["H", "2a", 0.0973, 0.4272, 0.5799], ["H", "2a", 0.0688, 0.9098, 0.9562], ["H", "2a", 0.1039, 0.1913, 0.6393], ["H", "2a", 0.1217, 0.7921, 0.7873], ["H", "2a", 0.1339, 0.2939, 0.8172], ["H", "2a", 0.1384, 0.8043, 0.5697], ["H", "2a", 0.2987, 0.3403, 0.026], ["H", "2a", 0.2656, 0.6793, 0.2522], ["H", "2a", 0.2876, 0.6015, 0.1128], ["H", "2a", 0.3118, 0.1628, 0.2913], ["H", "2a", 0.3194, 0.4946, 0.2399], ["H", "2a", 0.3596, 0.2624, 0.4237], ["H", "2a", 0.3926, 0.2359, 0.6132], ["H", "2a", 0.4012, 0.4925, 0.8586], ["H", "2a", 0.4085, 0.8238, 0.7528], ["H", "2a", 0.3478, 0.8833, 0.1449], ["H", "2a", 0.4625, 0.416, 0.7249], ["H", "2a", 0.4718, 0.9799, 0.5754], ["H", "2a", 0.4476, 0.6224, 0.5999], ["H", "2a", 0.5208, 0.2134, 0.0134], ["O", "2a", 0.0696, 0.1289, 0.0954]], "relaxed_in": "r²SCAN+rVV10", "starting_structure": "a measured one from the Crystallography Open Database"}, "ground_state": {"method": "r²SCAN+rVV10", "program": "dft", "energy_above_hull_meV_per_atom": 111, "band_gap_eV": 3.46, "magnetic_order": "none"}, "notes_on_the_results": {"notes": ["The valence bands are as high at the zone-boundary point k = (0.5, 0, 0), to within 0.01 eV.", "Spin–orbit coupling doesn't change the gap in r²SCAN on this structure, and so is taken not to change HSE06's.", "The remaining notes are on the crystal's structure and ground state.", "Its volume ends 6% smaller than in the measured structure from which it began. The calculation leaves out thermal and zero-point expansion."]}, "run_times": {"this_property": ["HSE06 single point with band energies (76 atoms, 12 k-points, bands at 7 k-points): 31 s on 32 vCPUs (Intel Xeon).", "r²SCAN single point, 2 runs (76 atoms): 12 s (16 k-points) and 40 s (72 k-points) on 16 vCPUs (Intel Xeon).", "r²SCAN single point with band energies, 2 runs (76 atoms, 16 k-points): 21 s (bands at 16 k-points) and 78 s (bands at 69 k-points) on 16 vCPUs (Intel Xeon).", "r²SCAN+SOC single point with band energies (76 atoms, 16 k-points, with a search for the band edges over many further k-points): 3.6 min on 16 vCPUs (Intel Xeon).", "Together these used 1.9 vCPU-hours.", "Of these, the runs added for a study of the band edges with spin–orbit coupling (methods run: r²SCAN, r²SCAN+SOC) used 98 vCPU-minutes.", "A calculation may also rest on runs that weren't added for it."]}}